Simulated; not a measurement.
{"material": "amorphous Sn₄₄In₂₉Zn₁₇W₁₀ oxide", "nominal_atomic_percent": {"In": 10.41, "O": 64.09, "Sn": 15.8, "W": 3.59, "Zn": 6.1}, "how_its_cells_were_made": "The learned potential PET-MAD-S 1.6 cooled 6 melts of about 100 atoms (starting temperature 3400 to 4000 K) at 74 to 89 K/ps, with its pressure corrected to DFT's, to 45% of their starting temperature, and then to 300 K in a few ps. VASP, in r²SCAN+rVV10 without spin, then relaxed each glass's atoms and volume at 0 K. Springs kept the hot anions from pairing. So fast a quench leaves more disorder than a real glass has, and the composition may really crystallise or unmix.", "cell": "Number 4 of 6. One cell's values scatter about the glass's.", "atoms_in_the_cell": {"In": 12, "O": 65, "Sn": 16, "W": 3, "Zn": 6}, "structure": {"method": "A learned potential's quench, last relaxed in r²SCAN+rVV10 by our DFT code.", "cubic_cell_side_angstrom": 10.866, "positions_angstrom": {"In": [[4.89, 9.17, 9.66], [0.83, 9.02, 4.33], [3.69, 6.44, 8.51], [1.81, 0.71, 7.49], [9.25, 10.86, 1.84], [0.47, 8.63, 7.95], [9.84, 2.55, 4.22], [8.54, 8.51, 9.91], [4.47, 0.93, 0.63], [7.58, 5.03, 8.6], [0.41, 5.14, 3.02], [3.63, 8.77, 6.43]], "O": [[9.56, 1.38, 8.59], [5.76, 6.04, 4.51], [5.7, 8.69, 5.71], [2.85, 7.96, 4.17], [2.54, 1.85, 0.8], [2.5, 5.41, 2.89], [9.23, 1.75, 0.49], [8.74, 6.46, 9.57], [0.04, 4.22, 4.83], [3.87, 9.83, 0.58], [9.95, 5.49, 1.42], [3.86, 4.48, 0.57], [10.51, 0.85, 3.36], [5.44, 0.5, 5.49], [4.53, 7.05, 2.17], [6.43, 1.8, 0.89], [4.0, 10.21, 8.0], [3.52, 1.83, 7.03], [1.96, 7.96, 1.33], [5.97, 2.6, 7.37], [0.11, 7.92, 6.01], [6.57, 8.49, 10.75], [2.2, 1.9, 4.08], [5.96, 4.08, 2.12], [3.41, 4.25, 5.35], [0.4, 3.18, 2.16], [8.42, 3.35, 2.84], [8.89, 3.8, 7.37], [2.43, 8.0, 8.01], [4.39, 2.49, 9.93], [8.24, 9.87, 5.69], [2.47, 10.34, 5.67], [9.27, 9.37, 8.13], [3.94, 6.67, 6.26], [8.88, 1.57, 5.82], [7.48, 6.34, 1.95], [7.51, 0.47, 3.22], [8.75, 6.11, 4.1], [7.4, 0.42, 7.84], [8.47, 10.37, 10.76], [10.85, 10.72, 6.58], [7.96, 6.45, 6.87], [1.15, 10.37, 9.09], [0.42, 10.83, 0.91], [1.12, 2.45, 9.29], [5.72, 5.13, 7.47], [1.53, 5.27, 10.71], [6.61, 3.38, 4.65], [9.26, 8.03, 1.04], [4.83, 9.88, 3.42], [0.13, 7.85, 9.91], [6.22, 5.43, 10.28], [4.63, 1.56, 2.83], [4.08, 7.13, 10.49], [2.21, 10.38, 3.01], [3.17, 4.45, 8.49], [0.39, 5.05, 7.84], [5.79, 0.31, 9.68], [9.82, 9.29, 3.27], [10.85, 7.19, 3.33], [5.39, 7.71, 8.2], [0.68, 2.51, 6.83], [7.28, 3.17, 9.69], [7.5, 8.46, 3.3], [10.02, 4.04, 9.88]], "Sn": [[2.58, 3.4, 10.27], [5.35, 0.75, 7.62], [4.34, 3.7, 7.04], [3.46, 8.89, 2.36], [1.29, 1.34, 2.29], [3.68, 0.56, 4.34], [6.63, 9.92, 4.41], [7.18, 5.01, 3.47], [10.48, 5.98, 10.43], [5.99, 6.86, 0.74], [7.8, 1.22, 9.92], [5.75, 3.63, 0.1], [3.72, 6.07, 4.35], [6.09, 6.88, 6.44], [2.9, 6.19, 1.02], [6.53, 2.2, 2.92]], "W": [[10.57, 3.48, 8.11], [9.06, 7.6, 2.74], [9.06, 0.01, 6.94]], "Zn": [[1.7, 3.32, 5.3], [7.51, 2.84, 6.28], [10.84, 0.91, 10.09], [9.6, 3.49, 1.09], [9.52, 6.75, 5.83], [1.23, 9.27, 0.01]]}}, "density": {"method": "The volume that VASP's r²SCAN+rVV10 gave after the learned potential's quench.", "known_error": "It was 4% from the measured density (root mean square) in 45 oxide glasses and dense films.", "g_per_cm3": 6.81}, "thermal_conductivity": {"method": "Calculated by the harmonic theory of Allen and Feldman, in r²SCAN+rVV10 without spin, by our plane-wave PAW DFT code. That relaxed the cell's atoms again at its volume, to 0.003 eV/Å, and found its force constants by perturbation theory, at 500 eV and Γ. They were interpolated to 4×4×4 wavevectors, with the long-ranged forces of the Born charges. A mode's diffusivity sums its couplings to the others by the heat flux, and we gave that sum's delta function a Gaussian's standard deviation of 1 meV, which is four spacings of the lower half of the modes. The modes have Bose–Einstein statistics, and the structure is frozen at every temperature. Anharmonicity, the long free paths of sound waves, any electrons' heat and a film's interfaces are left out.", "known_error": "It usually reads low, and it failed its check on films. For about 55 bulk oxide glasses at room temperature, it gave a median 0.8 of the measured value, and 0.65 to 1.1 for eight in ten. About a quarter of those were measured as diffusivities, which we multiplied by our own heat capacities. For 19 oxide and nitride films the median was 0.8 too, but that range was 0.5 to 1.6, and it predicted the changes between one laboratory's films no better than assuming none. In–Zn and In–Ga–Zn oxides read 0.45 to 0.75, and no oxide of Hf or Zr could be checked. Other temperatures are nearly unchecked, and the cold values can be much lower still, as Si₃N₄'s was at 100 K.", "at_300_k_w_per_m_k": 0.813, "along_x_y_and_z_at_300_k_w_per_m_k": [0.806, 0.878, 0.754], "by_temperature_w_per_m_k": {"100 K": 0.447, "150 K": 0.591, "200 K": 0.691, "250 K": 0.763, "300 K": 0.813, "400 K": 0.875, "500 K": 0.909, "600 K": 0.929}}, "dielectric_response": {"method": "Perturbation theory in r²SCAN+rVV10 by our DFT code, on a shifted 2×2×2 mesh, with the ions' part from the harmonic modes at Γ. One soft mode can dominate that part in a cell.", "known_error": "These weren't themselves checked against measurements. In 356 oxide cells both constants were a median 2% above those of a method in VASP, whose static constant erred by about 25% against measured oxides. That one was 1.6 to 1.8 times too high for five of nine films with much La or Zr, and only 0.4 to 0.6 of the four highest measured constants, those of Nb₂O₅, SrTa₂O₆, LaLuO₃ and a bismuth borate.", "electronic_dielectric_constant": 4.43, "static_dielectric_constant": 16.9, "mean_born_charges_e": {"In": 3.43, "O": -2.14, "Sn": 4.13, "W": 6.2, "Zn": 2.24}}, "run_times": ["r²SCAN+rVV10 relaxation, perturbation theory with a field and Allen–Feldman sums in our DFT code (102 atoms): 659 s on 16 vCPUs (AMD EPYC)."]}